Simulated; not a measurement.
{"formula": "ZnSnP2", "space_group": "I-42d", "property": "barrier to an ion's migration", "of": {"ion": "Zn", "charge": 2, "mechanism": "vacancy", "path": "the easiest"}, "method": {"name": "HSE06 in a supercell, on paths from nudged elastic bands in the learned potential PET-MAD", "program": "The DFT code, with UPET 0.3.1 and ASE 3.30 for the paths", "known_error": "In our tests on 21 barriers of charged defects in insulators, nearly all of them vacancies, HSE06 missed the measured one by 0.16 eV on average and was too low in 17, where r²SCAN missed by 0.13 eV."}, "notes": ["The barrier is the least energy, above the lowest form of one isolated vacancy, at which the hops that were found join into an endless path. The energy to make the vacancy, its binding to other defects, and zero-point motion are left out.", "The supercell has 64 atoms and repeats every 11.3 Å, with the crystal's lattice held. The vacancy is made by removing Zn²⁺, against a uniform background charge, so no polaron goes with it. The lattice is r²SCAN's, and HSE06's own could give another barrier. The potential has no notion of charge, so its own energies may be those of another charge.", "The potential's own values and the size corrections come from structures that the learned potential PET-MAD relaxed and DFT didn't. The potential was trained on r²SCAN, and has no notion of charge.", "Each energy has its own size correction, for the strain between the defect and its periodic copies, which the potential finds in a cell of 320 atoms. By a sum over point charges, the charge's interaction with its copies makes the barrier too high by about 0.5 eV divided by the static permittivity, which wasn't calculated.", "HSE06 samples the supercell's whole zone with one special k-point.", "Fixed settings of the search for hops, unless a run says otherwise: BFGS relaxes the defect's forms to 0.015 eV/Å or for 150 steps, whichever comes first. A band starts with 5 to 9 images between its ends, and has springs of 1 eV/Å² and the improved tangent. FIRE moves it to 0.3 eV/Å or for 25 steps, and then, with its top image climbing and looser limits for the others, to 0.04 eV/Å or for 80 steps. A band that passes a resting place is split there. A top image that hasn't settled is then moved on its own, by BFGS. A hop is given up if its ends relax to other places, if over 0.12 eV/Å is left on its top image, or if an atom jumps over 2.2 Å between images. In a larger cell BFGS relaxes each form and saddle to 0.01 eV/Å or for 110 steps, with a saddle kept from moving along its band. Any band still running 120 minutes into the search is stopped, and so is any relaxation at 180 minutes.", "Fixed settings of DFT's correction of a hop: it takes up to 10 quasi-Newton steps, which start from the potential's force constants and move no atom over 0.2 Å. They end once the next is predicted to change the energy by under 0.02 eV, or 0.06 after the last that is allowed, and that change is added. A saddle whose first forces reach 0.15 eV/Å (rms) is also tested by a step off it, if any step is left. HSE06 takes its own such steps after the semilocal functional's, from that one's geometry and force constants wherever it has settled the cell.", "The values leave out spin–orbit coupling.", "The remaining notes are on the crystal's structure and ground state.", "The gap in r²SCAN is typically 20 to 30% too narrow, by our tests."], "caution": "Some of these results are doubtful; see the notes after them.", "values": {"barrier_eV": 1.76, "path_crosses_the_crystal": "in all three directions", "hops_calculated_in_DFT": [{"between": "two Zn sites", "length_Å": 4.0, "direction": "along ⟨201⟩", "saddle_above_the_lowest_form_eV": 1.76}], "neighbours_of_the_moving_ion": {"at_the_limiting_saddle": "3 P at 2.28 to 2.62 Å, 2 more P at 2.85 to 2.90 Å and 2 Sn at 3.23 Å", "nearest_other_atom_there": "P at 3.87 Å", "nearest_P_there_had_they_not_moved": "1.84 to 2.82 Å", "nearest_P_when_it_is_on_its_lattice_site": "4 at 2.38 Å"}, "size_correction_in_the_barrier_eV": 0.02, "by_the_learned_potential_alone": {"barrier_eV": 1.76, "energies_along_the_limiting_hop_without_size_correction_eV": [0.0, 0.55, 1.38, 1.73, 1.61, 1.2, 0.69, 0.22, 0.0], "limiting_hop_bows_by_Å": 0.6}}, "structure": {"cell": {"a": 5.651, "c": 11.324}, "sites": [["Zn", "4a", 0, 0, 0], ["Sn", "4b", 0, 0, 0.5], ["P", "8d", 0.2283, 0.25, 0.125]], "relaxed_in": "r²SCAN", "starting_structure": "a calculated one from the Materials Project"}, "ground_state": {"method": "r²SCAN", "program": "dft", "energy_above_hull_meV_per_atom": 0, "magnetic_order": "none"}, "notes_on_the_results": {"notes": ["For comparison, r²SCAN by the DFT code puts the limiting saddle 1.82 eV above the same form of the vacancy, with the same correction for the cell's size, where HSE06 has 1.76.", "On the vacancy as r²SCAN had relaxed it, HSE06 found forces of 0.15 eV/Å (rms), and took 1 step, which moved atoms by up to 0.03 Å. On the saddle as r²SCAN had relaxed it, HSE06 found forces of 0.15 eV/Å (rms), and took 1 step, which moved atoms by up to 0.07 Å.", "In the supercell the potential has 1.73 eV for the saddle that limits its own easiest path, and on the same structures, with no atom moved, a second potential, PET-OMat, has 1.49 eV.", "The search follows a limited number of forms and hops, and can miss a lower path. Of 2 candidate hops, 1 was followed to a saddle."]}, "run_times": {"this_property": ["HSE06 single point, 6 runs: from 15 s (8 atoms, 32 k-points) to 4.4 min (63 atoms, 1 k-point, charged cell) on 16 vCPUs (AMD EPYC), summing to 15 min.", "The learned potential PET-MAD, relaxations and nudged elastic bands for a vacancy's hops (63 atoms, at least 1 path, minima and saddles relaxed again with 319 atoms): 1.7 min on 16 vCPUs (AMD EPYC).", "The learned potential PET-MAD, finite-difference Hessian to precondition DFT's steps, 2 runs (63 atoms): 39 s each on 4 vCPUs (Intel Xeon).", "r²SCAN single point, 7 runs (63 atoms, 1 k-point, charged cell): 34 to 50 s each on 4 vCPUs (AMD EPYC), summing to 4.8 min.", "Together these used 5.0 vCPU-hours."]}}